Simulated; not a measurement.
{"series": "IrCl* + H* → Ir* + HCl*, on the clean faces of conductors", "what_changes": "the face", "about": "These values are gathered from the members' own records, and the series may have further members that aren't given here. A pair of members is compared in the methods that have both. The methods disagree on it if two put it in opposite orders, each by more than any stated margin, and it's otherwise too close to tell if one is within that margin. Signs are counted likewise. A percentage is null where the mean size is within the margin. Agreement between methods doesn't show that they're right.", "quantities": [{"quantity": "the reaction's energy, in eV", "methods_and_checks": ["Plane-wave PAW DFT. rev-vdW-DF2 made the structures and vibrations, from starts that learned potentials proposed, and r²SCAN+rVV10, optB88-vdW and RPBE are single points on those structures. optB88-vdW is close kin to rev-vdW-DF2, so their agreement shows little, and RPBE has no dispersion, so it binds large fragments too weakly. A star marks what is adsorbed. Each fragment is alone in its cell on a clean face, where a film that grows is crowded and rough. Energies are electronic, with no zero-point energy unless they say so. Against 9 binding energies of H, O and small molecules on Ru, Rh and Ir, derived from measurements, the mean absolute error was 0.33 eV (29% of the mean size) in rev-vdW-DF2, 0.49 (43%) in r²SCAN+rVV10, 0.33 (29%) in optB88-vdW and 0.29 (25%) in RPBE. In rev-vdW-DF2, all of them were too strong. RPBE's error is mostly that of NH₃ and two alkanes, which it binds too weakly or not at all. In rev-vdW-DF2, 7 differences between them of over 0.2 eV (0.61 on average) were 25% off, and 100% had the right sign. So rev-vdW-DF2 missed our pass mark (0.2 eV and 25%, with differences under 50% off and 85% right in sign). Trends between faces are barely tested. No measured case had a halogen, a precursor or a large ligand, or was on Mo or a compound. In all 26 whole reactions that were checked against tabulated enthalpies (of metal halides, carbonyls and RuO₄), all four methods put the way from the gaseous precursor to the film too far uphill, by a mean 1.6 to 1.9 eV a molecule (47% to 57% of the mean size). Their spread doesn't show this error, and how it's shared among the steps is unknown."], "members": [{"member": "Ir(111)", "rev-vdW-DF2": 2.04, "r²SCAN+rVV10": 2.21, "optB88-vdW": 2.02, "RPBE": 2.2}, {"member": "IrAl(110)", "rev-vdW-DF2": 1.92, "r²SCAN+rVV10": 2.16, "optB88-vdW": 1.87, "RPBE": 1.82}, {"member": "IrSi(011)", "rev-vdW-DF2": 1.44, "r²SCAN+rVV10": 1.71, "optB88-vdW": 1.35, "RPBE": 1.3}], "agreement": {"margin": 0.05, "all methods but RPBE": {"on_each_member's_sign": {"agree": 3, "disagree": 0}, "on_each_pair's_order": {"agree": 2, "disagree": 0, "too_close_to_tell": 1}}, "all methods": {"on_each_member's_sign": {"agree": 3, "disagree": 0}, "on_each_pair's_order": {"agree": 2, "disagree": 0, "too_close_to_tell": 1}}, "r²SCAN+rVV10 against rev-vdW-DF2": {"on_each_member's_sign": {"agree": 3, "disagree": 0}, "on_each_pair's_order": {"agree": 2, "disagree": 0, "too_close_to_tell": 1}, "mean_difference": 0.227, "mean_absolute_difference_as_percent_of_the_mean_size": 12.6, "mean_absolute_difference_in_changes_between_members_as_percent_of_their_mean_size": 16.7}, "optB88-vdW against rev-vdW-DF2": {"on_each_member's_sign": {"agree": 3, "disagree": 0}, "on_each_pair's_order": {"agree": 3, "disagree": 0}, "mean_difference": -0.0533, "mean_absolute_difference_as_percent_of_the_mean_size": 3.0, "mean_absolute_difference_in_changes_between_members_as_percent_of_their_mean_size": 11.7}, "RPBE against rev-vdW-DF2": {"on_each_member's_sign": {"agree": 3, "disagree": 0}, "on_each_pair's_order": {"agree": 3, "disagree": 0}, "mean_difference": -0.0267, "mean_absolute_difference_as_percent_of_the_mean_size": 7.4, "mean_absolute_difference_in_changes_between_members_as_percent_of_their_mean_size": 50.0}}}, {"quantity": "the barrier, as the rise from the reactants to the highest of them, the top and the products, in eV", "methods_and_checks": ["Plane-wave PAW DFT. rev-vdW-DF2 made the structures and vibrations, from starts that learned potentials proposed, and r²SCAN+rVV10, optB88-vdW and RPBE are single points on those structures. optB88-vdW is close kin to rev-vdW-DF2, so their agreement shows little, and RPBE has no dispersion, so it binds large fragments too weakly. A star marks what is adsorbed. Each fragment is alone in its cell on a clean face, where a film that grows is crowded and rough. Energies are electronic, with no zero-point energy unless they say so. Against 15 barriers of small molecules on Ru, Rh, Ir and NiAl, derived from measurements (three are those of functionals that match molecular beams, one of them RPBE), the mean absolute error was 0.41 eV (46% of the mean size) in rev-vdW-DF2, 0.50 (55%) in r²SCAN+rVV10, 0.35 (39%) in optB88-vdW and 0.16 (18%) in RPBE. On average rev-vdW-DF2 put the 7 from the gas 0.56 eV (77%) too low, the 5 splittings on the surface 0.29 eV (31%) too low and the 3 recombinations 0.28 eV (22%) too high. In rev-vdW-DF2, 29 differences between them of over 0.2 eV (0.87 on average) were 58% off, and 86% had the right sign. So rev-vdW-DF2 missed our pass mark (0.2 eV and 25%, with differences under 50% off and 85% right in sign). RPBE met it. Trends between faces are barely tested. No measured case had a halogen, a precursor or a large ligand, or was on Mo or a silicide. In all 26 whole reactions that were checked against tabulated enthalpies (of metal halides, carbonyls and RuO₄), all four methods put the way from the gaseous precursor to the film too far uphill, by a mean 1.6 to 1.9 eV a molecule (47% to 57% of the mean size). Their spread doesn't show this error, and how it's shared among the steps is unknown."], "members": [{"member": "Ir(111)", "note": "On the lowest proposed path DFT couldn't converge this step's saddle, so the barrier is only an estimate, which may be too high or too low. ", "rev-vdW-DF2": 2.05, "r²SCAN+rVV10": 2.28, "optB88-vdW": 2.02, "RPBE": 2.2}, {"member": "IrAl(110)", "rev-vdW-DF2": 2.03, "r²SCAN+rVV10": 2.24, "optB88-vdW": 1.97, "RPBE": 1.87}, {"member": "IrSi(011)", "note": "On the lowest proposed path DFT couldn't converge this step's saddle, so the barrier is only an estimate, which may be too high or too low. ", "rev-vdW-DF2": 1.65, "r²SCAN+rVV10": 1.9, "optB88-vdW": 1.63, "RPBE": 1.59}], "agreement": {"margin": 0.05, "all methods but RPBE": {"on_each_member's_sign": {"agree": 3, "disagree": 0}, "on_each_pair's_order": {"agree": 2, "disagree": 0, "too_close_to_tell": 1}}, "all methods": {"on_each_member's_sign": {"agree": 3, "disagree": 0}, "on_each_pair's_order": {"agree": 2, "disagree": 0, "too_close_to_tell": 1}}, "r²SCAN+rVV10 against rev-vdW-DF2": {"on_each_member's_sign": {"agree": 3, "disagree": 0}, "on_each_pair's_order": {"agree": 2, "disagree": 0, "too_close_to_tell": 1}, "mean_difference": 0.23, "mean_absolute_difference_as_percent_of_the_mean_size": 12.0, "mean_absolute_difference_in_changes_between_members_as_percent_of_their_mean_size": 10.0}, "optB88-vdW against rev-vdW-DF2": {"on_each_member's_sign": {"agree": 3, "disagree": 0}, "on_each_pair's_order": {"agree": 2, "disagree": 0, "too_close_to_tell": 1}, "mean_difference": -0.0367, "mean_absolute_difference_as_percent_of_the_mean_size": 1.9, "mean_absolute_difference_in_changes_between_members_as_percent_of_their_mean_size": 10.0}, "RPBE against rev-vdW-DF2": {"on_each_member's_sign": {"agree": 3, "disagree": 0}, "on_each_pair's_order": {"agree": 2, "disagree": 0, "too_close_to_tell": 1}, "mean_difference": -0.0233, "mean_absolute_difference_as_percent_of_the_mean_size": 6.5, "mean_absolute_difference_in_changes_between_members_as_percent_of_their_mean_size": 77.5}}}]}